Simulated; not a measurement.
{"formula": "CuGaTe2", "space_group": "R3m", "property": "surface energy and work function", "of": {"face": "(0 0 0 1)", "terminations": ["Cu, with Te at 0.59 Å beneath it as cut", "Te, with Ga at 1.16 Å beneath it as cut"]}, "method": {"name": "r²SCAN+rVV10 on a slab", "program": "dft", "known_error": "In our r²SCAN tests, work functions were 0.2 eV too low on average and up to 0.7 (37 faces of 16 crystals), and five elements' mean surface energies within 21% of measurement; compounds' are untested."}, "notes": ["The surface stress is rough: in our test on one face of a metal, it went from 0.8 to 1.9 N/m with the mesh and the thickness.", "The cut breaks 6.4 Cu–Te (2.60 Å) bonds per nm², for the two new faces together.", "The slab's two sides differ, so its energy and stress are their means, and any pair of numbers is in the order of the terminations.", "The slab is bare and stoichiometric. A learned potential (PET-OMat) chose its cut and starting positions, from which r²SCAN+rVV10 relaxed it, with its middle held. A reconstruction may have been missed, and no other thickness was tried.", "The values leave out spin–orbit coupling.", "The remaining notes are on the crystal's structure and ground state.", "r²SCAN+rVV10 puts Cu's and Ag's filled d levels too high, so such a compound's gap is typically 0.6 to 1.1 eV too narrow, and can close."], "caution": "Some of these results are doubtful; see the notes after them.", "structure": {"cell": {"a": 4.258, "c": 20.685}, "sites": [["Cu", "3a", 0, 0, 0], ["Ga", "3a", 0, 0, 0.4849], ["Te", "3a", 0, 0, 0.3617], ["Te", "3a", 0, 0, 0.8743]], "relaxed_in": "r²SCAN+rVV10", "starting_structure": "a calculated one from the Materials Project", "slab": {"atoms": 8, "thickness_A": 13.8, "surface_cell": {"a": 4.26, "b": 4.26, "gamma": 120.0}}}, "values": {"mean_surface_energy_J_per_m2": 0.3, "work_function_eV": [3.97, 4.28], "mean_tensile_surface_stress_averaged_over_directions_N_per_m": 0.0, "outer_atoms_move_out_from_slab_middle_A": [{"Cu": -0.58}, {"Te": 0.0}]}, "ground_state": {"method": "r²SCAN+rVV10", "program": "dft", "energy_above_hull_meV_per_atom": 61, "magnetic_order": "none"}, "notes_on_the_results": {"notes": ["The atoms of so soft a crystal can stay where the learned potential left them, with forces under the limit, so the outer atoms' moves are unsure.", "The remaining notes are on the crystal's structure and ground state.", "The crystal lies 61 meV per atom above another structure of this formula, a measured one (COD 1542204) in space group I-42d."]}, "run_times": {"this_property": ["The learned potential PET-OMat, first guess at the structure, which DFT may not use (4 atoms): 6 s on 4 vCPUs (AMD EPYC).", "The learned potential PET-OMat, screening and relaxations of candidate slabs, 3 runs (at most 112 atoms): from 38 s (1 face) to 1.9 min (12 faces) on 16 vCPUs (AMD EPYC), summing to 3.4 min.", "r²SCAN+rVV10 relaxation in a fixed cell, 5 runs (cell with vacuum): from 8 s (8 atoms, 81 k-points, 4 steps) to 3.2 min (32 atoms, 25 k-points, 6 steps) on 16 vCPUs (Intel Xeon), summing to 9.1 min.", "r²SCAN+rVV10 single point, 2 runs: 17 s (8 atoms, 169 k-points, cell with vacuum) and 49 s (4 atoms, 1,690 k-points) on 4 vCPUs (Intel Xeon).", "r²SCAN+rVV10 single point, 7 runs: from 51 s (8 atoms, 1,008 k-points) to 2.4 min (32 atoms, 56 k-points, cell with vacuum) on 16 vCPUs (Intel Xeon), summing to 11 min.", "Together these used 6.2 vCPU-hours.", "These runs were for 5 cuts of its faces together."]}}